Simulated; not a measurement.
{"formula": "Zr2SiAsS2", "space_group": "P-4m2", "property": "electric field gradients and quadrupole couplings", "method": {"name": "r²SCAN", "program": "dft", "known_error": "In our tests on 74 crystals, 83 quadrupole couplings of various elements lay typically 10% from the measured ones, and within 25% four times in five, though small ones can be far off."}, "notes": ["The gradients are for atoms at rest. Vzz is the tensor's principal value of largest size. A coupling is the size of eQVzz/h, for the isotope's tabulated quadrupole moment Q (Stone, IAEA, INDC(NDS)-0833, 2021)."], "caution": "Some of these results are doubtful; see the notes after them.", "structure": {"cell": {"a": 3.641, "c": 7.982}, "sites": [["Zr", "2g", 0, 0.5, 0.2688], ["Si", "1a", 0, 0, 0], ["As", "1b", 0.5, 0.5, 0], ["S", "2g", 0, 0.5, 0.623]], "relaxed_in": "r²SCAN", "starting_structure": "a calculated one, made by putting other elements into a structure from the Materials Project or the Crystallography Open Database and relaxing it with the learned potential PET-OMat"}, "values": {"sites": {"Zr": {"Vzz_1e21_V_per_m2": 2.56, "asymmetry": 0.37, "isotope": "91Zr", "quadrupole_coupling_size_MHz": 10.9, "highest_NQR_line_MHz": 3.19}, "Si": {"Vzz_1e21_V_per_m2": -6.51, "asymmetry": 0.0}, "As": {"Vzz_1e21_V_per_m2": -14.2, "asymmetry": 0.0, "Vzz_axis": "along c", "isotope": "75As", "quadrupole_coupling_size_MHz": 107, "highest_NQR_line_MHz": 53.4}, "S": {"Vzz_1e21_V_per_m2": -2.34, "asymmetry": 0.21, "isotope": "33S", "quadrupole_coupling_size_MHz": 3.93, "highest_NQR_line_MHz": 1.98}}}, "ground_state": {"method": "r²SCAN", "program": "dft", "energy_above_hull_meV_per_atom": 68, "magnetic_order": "none"}, "notes_on_the_results": {"notes": ["By Löwdin's projections, As's p orbital along the axis of Vzz holds 1.34 electrons, and the two across it 1.11 each on average. These counts move charge from anions to cations, so they compare only between sites with like neighbours, and to about 0.03 electron. In our tests such counts followed large changes of a gradient, but not always those of about 10%.", "At Zr, Si and S, a coarser mesh of k-points may change the gradient by up to a quarter, or by 0.04 × 10²¹ V/m² where it is small."]}, "run_times": {"this_property": ["r²SCAN single point with electric field gradients (6 atoms, 3,584 k-points): 15 s on 16 vCPUs (AMD EPYC).", "r²SCAN single point with electric field gradients (6 atoms, 1,800 k-points): 26 s on 4 vCPUs (AMD EPYC).", "r²SCAN single point (6 atoms, 784 k-points): 18 s on 4 vCPUs (AMD EPYC).", "Together these used 6.9 vCPU-minutes."]}}